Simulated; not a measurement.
{"formula": "Y3BiRu4O14", "space_group": "R-3m", "property": "electronic permittivity and Born charges", "method": {"name": "HSE06 perturbation theory, with the ions held, on the structure from r²SCAN, in its magnetic order and averaged over that order's domains", "program": "dft", "known_error": "In our tests of HSE06 on 15 magnetic insulators, beside four in which it gave no value or didn't finish, the electronic permittivity was typically 6% from the measured one, and no crystal's mean error was much over 10%, except in two compounds of Eu, whose values were 20 and 51% too high, but no tested crystal had a moment on a 4d or 5d metal."}, "notes": ["The indices and the reflectance, at normal incidence, hold well below the gap and above the vibrations, and the polarisability is by Clausius and Mossotti's relation. A single permittivity is a mean over directions, and the single index and the reflectance follow from the mean electronic permittivity. The principal indices are listed lowest first, and the birefringence is their spread.", "Tensors have x along a and y in the plane of a and b, and a Born tensor is that of the atom at its site's listed position, with a row for each direction of the field. An element's sites are numbered in the structure's order.", "The structure's stability wasn't tested in HSE06.", "The values leave out spin–orbit coupling.", "The remaining notes are on the crystal's structure and ground state.", "The magnetic orders were compared without spin–orbit coupling, which is strong on Ru, and can change which is lowest.", "r²SCAN can choose the wrong magnetic order, or give one to a crystal that really has none."], "caution": "Some of these results are doubtful; see the notes after them.", "structure": {"cell": {"a": 7.222, "c": 17.611}, "sites": [["Y", "9d", 0.5, 0, 0.5], ["Bi", "3a", 0, 0, 0], ["Ru", "3b", 0, 0, 0.5], ["Ru", "9e", 0.5, 0, 0], ["O", "6c", 0, 0, 0.129], ["O", "18h", 0.1377, 0.8623, 0.6956], ["O", "18h", 0.1402, 0.8598, 0.4453]], "relaxed_in": "r²SCAN", "starting_structure": "a calculated one from the Materials Project"}, "values": {"electronic_permittivity": 7.0, "refractive_index": 2.65, "principal_refractive_indices": [2.54, 2.697, 2.697], "birefringence": 0.158, "reflectance_below_the_gap": 0.204, "electronic_polarisability_Å3_per_formula_unit": 42.2, "electronic_permittivity_tensor": [[7.27, 0, 0], [0, 7.27, 0], [0, 0, 6.45]], "born_charges_e": [{"site": "Y", "mean": 3.93, "tensor": [[3.85, 0, 0], [0, 3.96, -0.12], [0, -0.41, 3.98]]}, {"site": "Bi", "mean": 4.94, "tensor": [[4.95, 0, 0], [0, 4.95, 0], [0, 0, 4.91]]}, {"site": "Ru1", "mean": 4.98, "tensor": [[5.54, 0, 0], [0, 5.54, 0], [0, 0, 3.87]]}, {"site": "Ru2", "mean": 5.21, "tensor": [[6.45, 0, 0], [0, 3.84, 0.52], [0, 0.43, 5.33]]}, {"site": "O1", "mean": -2.74, "tensor": [[-2.47, 0, 0], [0, -2.47, 0], [0, 0, -3.29]]}, {"site": "O2", "mean": -2.77, "tensor": [[-2.94, -0.73, 0.11], [-0.73, -3.79, -0.06], [-0.01, 0.01, -1.58]]}, {"site": "O3", "mean": -2.53, "tensor": [[-2.32, 0.42, 0.98], [0.42, -1.84, -0.57], [0.97, -0.56, -3.44]]}]}, "ground_state": {"method": "r²SCAN", "program": "dft", "energy_above_hull_meV_per_atom": 4, "magnetic_order": "antiferromagnetic"}, "notes_on_the_results": {"notes": ["Where the gap without exact exchange is narrow or closed, as it is here, HSE06's electronic permittivity can be far off. In our test on PbS, as HSE06 relaxed it, it was 24% too low.", "The remaining notes are on the crystal's structure and ground state.", "In its magnetic order, a distortion shifts atoms by up to 0.06 Å, which is averaged out in the structure that is given.", "The ground state's band edges weren't searched for again with spin–orbit coupling, so its gap with that may be too wide.", "Without a U, the gap in r²SCAN of a compound with moments on an open d shell can be several times too narrow."]}, "run_times": {"this_property": ["HSE06 single point (44 atoms, 18 k-points, spin-polarised): 5.0 min on 16 vCPUs (Intel Xeon).", "HSE06 DFPT permittivity and Born charges with their ground state (44 atoms, 18 k-points, further k-points of its own for the field's response, spin-polarised): 36 min on 32 vCPUs (Intel Xeon).", "Together these used 21 vCPU-hours."]}}